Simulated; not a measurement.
{"formula": "RbY2CuTe4", "space_group": "Cmcm", "property": "electric field gradients and quadrupole couplings", "method": {"name": "r²SCAN+rVV10", "program": "dft", "known_error": "In our tests on 74 crystals, 83 quadrupole couplings of various elements lay typically 10% from the measured ones, and within 25% four times in five, though small ones can be far off."}, "notes": ["The gradients are for atoms at rest. Vzz is the tensor's principal value of largest size. A coupling is the size of eQVzz/h, for the isotope's tabulated quadrupole moment Q (Stone, IAEA, INDC(NDS)-0833, 2021). A site's number counts its element's sites in the structure's order.", "Spin–orbit coupling is left out, which can move the gradients at and beside Te. In our tests it moved some heavy elements' by next to nothing, and Bi's in Bi₂Se₃ by over half.", "The remaining notes are on the crystal's structure and ground state.", "r²SCAN+rVV10 puts Cu's and Ag's filled d levels too high, so such a compound's gap is typically 0.6 to 1.1 eV too narrow, and can close.", "With spin–orbit coupling a gap in r²SCAN+rVV10 is usually too narrow, so it needn't be nearer the real one than the gap without."], "caution": "Some of these results are doubtful; see the notes after them.", "values": {"sites": {"Rb": {"Vzz_1e21_V_per_m2": 1.26, "asymmetry": 0.19, "isotope": "87Rb", "quadrupole_coupling_size_MHz": 4.08, "highest_NQR_line_MHz": 2.05}, "Y": {"Vzz_1e21_V_per_m2": 0.39, "asymmetry": 0.42}, "Cu": {"Vzz_1e21_V_per_m2": 2.31, "asymmetry": 0.94, "Vzz_axis": "along c", "isotope": "63Cu", "quadrupole_coupling_size_MHz": 12.3, "highest_NQR_line_MHz": 7.0}, "Te1": {"Vzz_1e21_V_per_m2": -10.2, "asymmetry": 0.28}, "Te2": {"Vzz_1e21_V_per_m2": 12.4, "asymmetry": 0.0}, "Te3": {"Vzz_1e21_V_per_m2": 11.2, "asymmetry": 0.05}}}, "structure": {"cell": {"a": 4.378, "b": 15.095, "c": 15.335}, "sites": [["Rb", "4c", 0, 0.1114, 0.25], ["Y", "8f", 0, 0.3652, 0.0641], ["Cu", "4c", 0, 0.8388, 0.25], ["Te", "4a", 0, 0, 0], ["Te", "4c", 0, 0.4327, 0.25], ["Te", "8f", 0, 0.2657, 0.6125]], "relaxed_in": "r²SCAN+rVV10", "starting_structure": "a calculated one from the Alexandria database"}, "ground_state": {"method": "r²SCAN+rVV10", "program": "dft", "energy_above_hull_meV_per_atom": 6, "magnetic_order": "none"}, "notes_on_the_results": {"notes": ["By Löwdin's projections, Cu's d orbitals hold 9.84 electrons, and dxy + dx²−y² − (dxz + dyz)/2 − dz² is +0.02, with z along the axis of Vzz. These counts move charge from anions to cations, so they compare only between sites with like neighbours, and to about 0.03 electron. A positive imbalance makes Vzz more positive, but uneven p orbitals, which aren't counted, often outweigh it.", "Where the asymmetry is near 1, Vzz's sign and axis say little."]}, "run_times": {"this_property": ["r²SCAN+rVV10 single point with electric field gradients (16 atoms, 80 k-points): 20 s on 16 vCPUs (Intel Xeon).", "r²SCAN+rVV10 single point (16 atoms, 80 k-points): 26 s on 16 vCPUs (Intel Xeon).", "Together these used 12 vCPU-minutes."]}}